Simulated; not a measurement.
{"formula": "MgPd2Al", "space_group": "P4/mmm", "property": "plasma frequency and Fermi velocity", "method": {"name": "r²SCAN", "program": "The DFT code and BoltzTraP2 26.3.1", "known_error": "In our tests on 28 metals, its plasma frequencies missed the measured ones by 13% in the median and were mostly too high, most of all in the magnets Fe and FeSn, at 1.7 and 2.6 times the measured."}, "notes": ["BoltzTraP2 interpolated the bands from 1928 irreducible k-points. The sums over the Fermi surface are at 300 K, without spin–orbit coupling. The plasma frequency is Drude's, unscreened. All electrons are taken to have one mean free path λ, which isn't calculated. Correlations that make electrons heavier are left out."], "caution": "The crystal's structure or ground state is in some doubt; see the notes after the results.", "structure": {"cell": {"a": 3.042, "c": 6.486}, "sites": [["Mg", "1a", 0, 0, 0], ["Pd", "2h", 0.5, 0.5, 0.2718], ["Al", "1b", 0, 0, 0.5]], "relaxed_in": "r²SCAN", "starting_structure": "a calculated one from the Alexandria database"}, "values": {"plasma_frequency_eV": 7.39, "rms_fermi_velocity_1e5_m_per_s": 9.41, "resistivity_times_mean_free_path_1e-16_ohm_m2": 8.79, "lowest_plasma_frequency_eV": 7.26, "highest_plasma_frequency_eV": 7.64, "resistivity_times_mean_free_path_along_best_axis_1e-16_ohm_m2": 8.56, "resistivity_times_mean_free_path_along_worst_axis_1e-16_ohm_m2": 9.27}, "ground_state": {"method": "r²SCAN", "program": "dft", "energy_above_hull_meV_per_atom": 0, "magnetic_order": "none"}, "notes_on_the_results": {"notes": ["The plasma frequency is 7.26 eV in the ab plane and 7.64 along c, with a root mean square of 7.39. On their own k-mesh, these sums have 0.35 states per eV and atom at the Fermi level.", "The resistivity times λ is 8.56 × 10⁻¹⁶ Ω m² in the ab plane and 9.27 along c, with a harmonic mean of 8.79.", "The remaining notes are on the crystal's structure and ground state.", "Learned potentials relaxed some other structures of this formula and put them higher, and DFT didn't calculate them, so one may still be lower."]}, "run_times": {"this_property": ["r²SCAN single point with band energies, 6 runs (4 atoms, 726 k-points): from 9 s (bands at 126 k-points) to 15 s (bands at 726 k-points) on 4 vCPUs (AMD EPYC), summing to 71 s.", "r²SCAN single point with band energies (4 atoms, 726 k-points, bands at 1,928 k-points): 10 s on 16 vCPUs (AMD EPYC).", "BoltzTraP2, band interpolation and Boltzmann transport, 4 runs (4 atoms, 4 bands): from 11 s (288 irreducible k-points) to 39 s (1,928 irreducible k-points) on 4 vCPUs (AMD EPYC), summing to 77 s.", "Together these used 13 vCPU-minutes."]}}